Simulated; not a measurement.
{"formula": "SrMoAsO6", "space_group": "P312", "property": "band gap and magnetic moments under pressure", "method": {"name": "r²SCAN+U (U = 2.7 eV on Mo), from cells of slightly less and more volume with the shape and atoms relaxed, at 0 K", "program": "dft", "known_error": "In our tests of r²SCAN on nine mostly stiff crystals without moments, the gap's dE/d ln V was on average 1.0 eV from the measured one and its dE/dP 7 meV per GPa, though a soft crystal's error per GPa can be many times that, and those tests say nothing of a magnet's slopes."}, "notes": ["The remaining notes are on the crystal's structure and ground state.", "The gap in r²SCAN+U may be too narrow, but a U on Mo or W can also open a gap in a crystal that is really a metal.", "r²SCAN+U can choose the wrong magnetic order, or give one to a crystal that really has none.", "A U can give moments to a compound with one d electron that really has none, as it does the metal SrVO₃, and VO₂, whose ions really pair."], "caution": "Some of these results are doubtful; see the notes after them.", "structure": {"cell": {"a": 5.12, "c": 5.314}, "sites": [["Sr", "1a", 0, 0, 0], ["Mo", "1d", "1/3", "2/3", 0.5], ["As", "1f", "2/3", "1/3", 0.5], ["O", "6l", 0.4003, 0.0184, 0.3007]], "relaxed_in": "r²SCAN+U (U = 2.7 eV on Mo)", "starting_structure": "a calculated one from the Alexandria database"}, "values": {"gap_slope_with_pressure_meV_per_GPa": -1.5, "gap_slope_with_log_volume_eV": 0.14, "least_direct_gap_slope_with_log_volume_eV": -0.08, "log_moment_slope_with_log_volume": 0.15, "hydrostatic_bulk_modulus_GPa": 94.9}, "ground_state": {"method": "r²SCAN+U", "program": "dft", "energy_above_hull_meV_per_atom": 72, "band_gap_eV": 1.73, "magnetic_order": "antiferromagnetic"}, "notes_on_the_results": {"notes": ["With 2% less and more volume (steps of 0.02 in ln V), and the shape and atoms relaxed, in the same magnetic order, the pressure changes by +1.98 and −1.82 GPa, which is a bulk modulus of 94.9 GPa. Each 1% of volume changes a by 0.15% and c by 0.70%.", "The r²SCAN+U gap changes by −2 meV when squeezed and by +4 meV when stretched, so dE/d ln V is 0.14 eV and dE/dP is −1.5 meV per GPa.", "The least direct gap changes by +3 meV when squeezed and by 0 meV when stretched, so its dE/d ln V is −0.08 eV and its dE/dP is 0.9 meV per GPa. The two sides differ, so that slope is rough.", "The integral of the spin density's size, which is 0.12 μB per atom, changes by −0.28% when squeezed and by +0.30% when stretched, so d ln m/d ln V is 0.15.", "A slope of under 1 eV in the volume is within the method's error, so even its sign is unsure."]}, "run_times": {"this_property": ["r²SCAN+U relaxation in a fixed cell, 7 runs (18 atoms, 192 k-points, spin-polarised): from 34 s (3 steps) to 62 s (6 steps) on 16 vCPUs (AMD EPYC), summing to 5.6 min.", "r²SCAN+U single point with band energies, 3 runs (18 atoms, 192 k-points, bands at 60 k-points, spin-polarised): 31 to 51 s each on 16 vCPUs (AMD EPYC), summing to 2.0 min.", "Together these used 2.0 vCPU-hours."]}}